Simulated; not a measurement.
{"formula": "ErCo9Si2", "space_group": "I4_1/amd", "property": "plasma frequency and Fermi velocity", "method": {"name": "r²SCAN", "program": "Our DFT code and BoltzTraP2 26.3.1", "known_error": "In our tests on 28 metals, its plasma frequencies missed the measured ones by 13% in the median and were mostly too high, most of all in the magnets Fe and FeSn, at 1.7 and 2.6 times the measured."}, "notes": ["BoltzTraP2 interpolated the bands from 9129 irreducible k-points. The sums over the Fermi surface are at 300 K, without spin–orbit coupling. The plasma frequency is Drude's, unscreened. All electrons are taken to have one mean free path λ, which isn't calculated. Correlations that make electrons heavier are left out.", "These are the figures of the magnetic order that is given, and can change much with that order.", "The remaining notes are on the crystal's structure and ground state.", "Er is calculated as trivalent, with its 4f electrons held in the core, so their moment and levels are left out. Its PAW file is pslibrary's, regenerated with an added f projector that was set by agreement with VASP.", "r²SCAN puts the magnetic metals Cr, Fe and Co too low in energy beside many of their compounds, so one that has been made can seem unstable, most of all where that element is among its competing phases.", "r²SCAN can give a metal moments that are too large, or that the real one lacks, and can choose the wrong order."], "structure": {"origin_choice": 2, "cell": {"a": 9.541, "c": 6.353}, "sites": [["Er", "4a", 0, 0.75, 0.125], ["Co", "4b", 0, 0.25, 0.375], ["Co", "32i", 0.1213, 0.0431, 0.1866], ["Si", "8d", 0, 0, 0.5]], "relaxed_in": "r²SCAN", "starting_structure": "a calculated one from the Materials Project"}, "values": {"plasma_frequency_eV": 2.73, "rms_fermi_velocity_1e5_m_per_s": 2.08, "resistivity_times_mean_free_path_1e-16_ohm_m2": 17.2, "lowest_plasma_frequency_eV": 2.48, "highest_plasma_frequency_eV": 3.18, "resistivity_times_mean_free_path_along_best_axis_1e-16_ohm_m2": 12.3, "resistivity_times_mean_free_path_along_worst_axis_1e-16_ohm_m2": 21.5, "spin_polarisation_of_current_percent": 57}, "ground_state": {"method": "r²SCAN", "program": "our DFT code", "energy_above_hull_meV_per_atom": 92, "magnetic_order_without_4f_moments": "ferromagnetic"}, "notes_on_the_results": {"notes": ["The plasma frequency is 2.48 eV in the ab plane and 3.18 along c, with a root mean square of 2.73.", "The resistivity times λ is 21.5 × 10⁻¹⁶ Ω m² in the ab plane and 12.3 along c, with a harmonic mean of 17.2.", "The mean plasma frequency is 2.42 eV for the majority spin and 1.27 eV for the minority spin, which add in squares. In these sums the two spins have 0.22 and 0.57 states per eV and atom, with root-mean-square velocities of 3.47 and 1.14 × 10⁵ m/s. With one relaxation time, the current's spin polarisation is 57%, in favour of the majority spin."]}, "run_times": {"this_property": ["Our DFT code, r²SCAN single point with band energies, 84 runs (24 atoms, 320 k-points, spin-polarised): from 38 s (bands at 36 k-points) to 2.1 min (bands at 205 k-points) on 16 vCPUs (AMD EPYC), summing to 2.2 h.", "BoltzTraP2, band interpolation and Boltzmann transport, 5 runs (24 atoms, 33 bands): from 6 s (36 irreducible k-points) to 16 s (1,188 irreducible k-points) on 4 vCPUs (AMD EPYC), summing to 45 s.", "BoltzTraP2, band interpolation and Boltzmann transport, 2 runs (24 atoms, 33 bands): 73 s (3,272 irreducible k-points) and 9.3 min (9,129 irreducible k-points) on 32 vCPUs (AMD EPYC).", "Together these used 40 vCPU-hours."]}}